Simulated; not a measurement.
{"formula": "BaNbV2O8", "space_group": "C2/m", "property": "Bader charges", "method": {"name": "r²SCAN+U (U = 1 eV on V), with Bader's analysis of the density", "program": "our DFT code", "known_error": "In our tests on over 100 crystals, our DFT code's and VASP's mean charges of an element differed by 0.01 e in the median, and by about 0.3 e at most, in perchlorates, where our DFT code's match a calculation with all the electrons."}, "notes": ["Sites are numbered by element in the order of the structure's list, and are given only where an element's atoms differ by 0.05 e or more.", "A Bader charge is not an oxidation state: in a salt it's usually smaller, and in an alloy it also counts how the atoms share the space.", "Our own script averages the atoms' charges, and gives any maximum of the density on a bond between two like atoms of a non-metal or metalloid to those atoms.", "Electrons between the atoms, as in an electride, count as an atom's unless the density has a maximum there.", "The remaining notes are on the crystal's structure and ground state.", "r²SCAN+U can choose the wrong magnetic order, or give one to a crystal that really has none."], "caution": "The crystal's structure or ground state is in some doubt; see the notes after the results.", "structure": {"cell": {"a": 8.915, "b": 5.704, "c": 7.628, "beta": 92.72}, "sites": [["Ba", "2a", 0, 0, 0], ["Nb", "2c", 0, 0, 0.5], ["V", "4i", 0.3655, 0, 0.7203], ["O", "4i", 0.2157, 0, 0.5702], ["O", "4i", 0.3112, 0, 0.9251], ["O", "8j", 0.0311, 0.2403, 0.3142]], "relaxed_in": "r²SCAN+U (U = 1 eV on V)", "starting_structure": "a calculated one from the Open Quantum Materials Database"}, "values": {"mean_charges_e": {"Ba": 1.7, "Nb": 2.82, "V": 2.23, "O": -1.12}, "charges_of_unlike_sites_e": {"O1": -1.08, "O2": -1.05, "O3": -1.18}, "mean_basin_volumes_Å3": {"Ba": 25.9, "Nb": 9.3, "V": 8.0, "O": 17.2}}, "ground_state": {"method": "r²SCAN+U", "program": "our DFT code", "energy_above_hull_meV_per_atom": 65, "magnetic_order": "ferromagnetic", "kind_of_order_is_decided_in_this_method": false}, "notes_on_the_results": {"notes": ["The basins leave out 3% of the cell, where the density is under 0.001 electrons per bohr³.", "The remaining notes are on the crystal's structure and ground state.", "The magnetic order is undecided, since the lowest states are too close to rank with confidence.", "The ground state's Fermi level lies about 0.8 eV above a gap of about 2.5 eV, with 1 electron between them for every 12 atoms.", "The crystal comes out as a metal with its U, which suits insulators: a U favours moments, and an order of charges or orbitals that would open a gap can be missed."]}, "run_times": {"this_property": ["Our DFT code, r²SCAN+U single point with Bader charges (12 atoms, 480 k-points, spin-polarised): 69 s on 16 vCPUs (Intel Xeon)."]}}